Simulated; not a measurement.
{"formula": "CrPd8Pt2", "space_group": "C2/m", "property": "electric field gradients and quadrupole couplings", "method": {"name": "r²SCAN", "program": "our DFT code", "known_error": "These runs use our DFT code's usual PAW data, as the ground state did."}, "notes": ["The gradients are for atoms at rest. Vzz is the tensor's principal value of largest size. A coupling is the size of eQVzz/h, for the isotope's tabulated quadrupole moment Q (Stone, IAEA, INDC(NDS)-0833, 2021). A site's number counts its element's sites in the structure's order.", "Spin–orbit coupling is left out, which can move the gradients at and beside Pt. In our tests it moved some heavy elements' by next to nothing, and Bi's in Bi₂Se₃ by over half.", "We haven't compared a gradient at Pt with measurement, so the known error doesn't cover it.", "The gradients are those of the magnetic state, whose order, uneven filling of the orbitals or slight distortion can give a site a gradient or an asymmetry that the structure's symmetry forbids. Where it makes a site's atoms differ, the largest is given. An NQR line leaves out the hyperfine field of that order, which would split it.", "The remaining notes are on the crystal's structure and ground state.", "r²SCAN puts the magnetic metals Cr, Fe and Co too low in energy beside many of their compounds, so one that has been made can seem unstable, most of all where that element is among its competing phases.", "r²SCAN can give a metal moments that are too large, or that the real one lacks, and can choose the wrong order."], "caution": "Some of these results are doubtful; see the notes after them.", "values": {"sites": {"Cr": {"Vzz_1e21_V_per_m2": 1.01, "asymmetry": 0.04, "isotope": "53Cr", "quadrupole_coupling_size_MHz": 3.66, "highest_NQR_line_MHz": 1.83}, "Pd1": {"Vzz_1e21_V_per_m2": 2.48, "asymmetry": 0.17, "isotope": "105Pd", "quadrupole_coupling_size_MHz": 39.6, "highest_NQR_line_MHz": 11.8}, "Pd2": {"Vzz_1e21_V_per_m2": 2.17, "asymmetry": 0.28, "isotope": "105Pd", "quadrupole_coupling_size_MHz": 34.6, "highest_NQR_line_MHz": 10.2}, "Pd3": {"Vzz_1e21_V_per_m2": -2.18, "asymmetry": 0.42, "isotope": "105Pd", "quadrupole_coupling_size_MHz": 34.8, "highest_NQR_line_MHz": 10.1}, "Pd4": {"Vzz_1e21_V_per_m2": -2.09, "asymmetry": 0.24, "isotope": "105Pd", "quadrupole_coupling_size_MHz": 33.3, "highest_NQR_line_MHz": 9.88}, "Pt": {"Vzz_1e21_V_per_m2": -3.01, "asymmetry": 0.06, "Vzz_axis": "at 88° to its shortest bond (to Pt)"}}}, "structure": {"cell": {"a": 14.104, "b": 3.903, "c": 6.15, "beta": 104.74}, "sites": [["Cr", "2a", 0, 0, 0], ["Pd", "4i", 0.0898, 0, 0.4493], ["Pd", "4i", 0.1805, 0, 0.9077], ["Pd", "4i", 0.3653, 0, 0.822], ["Pd", "4i", 0.4554, 0, 0.2686], ["Pt", "4i", 0.2735, 0, 0.3656]], "relaxed_in": "r²SCAN", "starting_structure": "a calculated one from the Alexandria database"}, "ground_state": {"method": "r²SCAN", "program": "our DFT code", "energy_above_hull_meV_per_atom": 37, "magnetic_order": "ferromagnetic"}, "notes_on_the_results": {"notes": ["By Löwdin's projections in our DFT code, Pt's d orbitals hold 8.97 electrons, and dxy + dx²−y² − (dxz + dyz)/2 − dz² is −0.07, with z along the axis of Vzz. These counts move charge from anions to cations, so they compare only between sites with like neighbours, and to about 0.03 electron. A positive imbalance makes Vzz more positive, but uneven p orbitals, which aren't counted, often outweigh it.", "The gradient at Pd1, Pd2, Pd3, Pd4 and Pt is what is left of large parts that cancel. In our repeats of gradients over 0.3 × 10²¹ V/m² that passed our other checks, our DFT code's and VASP's sizes differed by over a quarter at 3 of 36 sites of Pd.", "At Cr, Pd1, Pd2, Pd3 and Pd4, a coarser mesh of k-points may change the gradient by up to a quarter, or by 0.04 × 10²¹ V/m² where it is small."]}, "run_times": {"this_property": ["Our DFT code, r²SCAN single point with electric field gradients (11 atoms, 1,280 k-points, spin-polarised): 2.6 min on 16 vCPUs (Intel Xeon).", "Our DFT code, r²SCAN single point with electric field gradients on a coarser k-mesh as a check (11 atoms, 600 k-points, spin-polarised): 62 s on 16 vCPUs (Intel Xeon).", "Our DFT code, r²SCAN single point (11 atoms, 600 k-points, spin-polarised): 68 s on 16 vCPUs (AMD EPYC).", "Together these used 76 vCPU-minutes."]}}